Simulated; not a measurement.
{"formula": "Mg4Pd5Bi4", "space_group": "R3m", "property": "orbital make-up of the electronic states", "method": {"name": "r²SCAN, with Löwdin's projections of the states", "program": "our DFT code", "known_error": "In our tests on 61 crystals, our DFT code and VASP agreed within 0.05 eV on a centre and 1 point on a share nine times in ten, but another choice of orbitals often changes a share by 10 to 60% of itself, and typically moves a centre by 0.1 eV, or by 0.3 for an early metal's d and 0.7 for a metal's p."}, "notes": ["Our DFT code projects the states on free atoms' orbitals, made orthogonal by Löwdin's method, and our own script averages over energy, so counts and shares are approximate.", "A shell's centre is the mean energy of the middle 80% of its filled states, over all its element's atoms, and its marks are the means around their 10% and 90% points. Its count includes its share of the bonds, so a formally empty shell has one too.", "Energies are from the Fermi level, and states are counted down to −12 eV, or −17 for Bi 6s and Bi 6p. A shell may have gaps between its marks, so its centre is a mean and needn't be a level. Weight in a distant band can pull a mark far out, and the centre too.", "Densities of states are of both spins, and are converged to about 5%, except beside narrow peaks and in dips. Those at the Fermi level are averaged over about 0.1 eV, so beside a steep edge they take in its tail.", "The rest of the states lies in shells that aren't named, such as most elements' outer s, or in no orbital, as between the atoms. Most metals' empty p shells aren't projected on, so their neighbours' counts and shares take in part of that weight.", "These states are calculated without spin–orbit coupling, which would split Bi 6p."], "values": {"filled_shells": {"Pd 4d": {"electrons_per_atom": 9.5, "centre_eV": -3.21, "lower_mark_eV": -4.5, "upper_mark_eV": -1.8}, "Bi 6s": {"electrons_per_atom": 1.8, "centre_eV": -11.22, "lower_mark_eV": -12.1, "upper_mark_eV": -5.1}, "Bi 6p": {"electrons_per_atom": 3.8, "centre_eV": -3.21, "lower_mark_eV": -5.5, "upper_mark_eV": -0.6}}, "states_at_the_fermi_level_per_eV_per_atom": 0.34, "mean_states_per_eV_per_atom_in_ranges_from_the_fermi_level": {"−1.5 to 0 eV": 0.46, "−0.3 to 0 eV": 0.36, "0 to 0.3 eV": 0.32, "0 to 1.5 eV": 0.22}, "shares_at_the_fermi_level_percent": {"Bi 6p": 56, "Pd 4d": 26, "Bi 6s": 2, "the rest": 17}, "states_at_the_fermi_level_per_eV_per_atom_of_its_element": {"Pd 4d": 0.23, "Bi 6s": 0.022, "Bi 6p": 0.62}}, "structure": {"cell": {"a": 4.615, "c": 44.866}, "sites": [["Mg", "3a", 0, 0, 0], ["Mg", "3a", 0, 0, 0.2455], ["Mg", "3a", 0, 0, 0.4963], ["Mg", "3a", 0, 0, 0.7471], ["Pd", "3a", 0, 0, 0.0604], ["Pd", "3a", 0, 0, 0.3111], ["Pd", "3a", 0, 0, 0.5608], ["Pd", "3a", 0, 0, 0.8086], ["Pd", "3a", 0, 0, 0.934], ["Bi", "3a", 0, 0, 0.1227], ["Bi", "3a", 0, 0, 0.3735], ["Bi", "3a", 0, 0, 0.6245], ["Bi", "3a", 0, 0, 0.8705]], "relaxed_in": "r²SCAN", "starting_structure": "a calculated one from the Open Quantum Materials Database"}, "ground_state": {"method": "r²SCAN", "program": "our DFT code", "energy_above_hull_meV_per_atom": 16, "magnetic_order": "none"}, "notes_on_the_results": {"notes": ["Within 1.5 eV of the Fermi level the density of states, per eV and atom and averaged over about 0.1 eV, is highest (0.59) at the lower end of that range. Within 1.5 eV of the Fermi level it is lowest (0.11) at +1.10 eV."]}, "run_times": {"this_property": ["Our DFT code, r²SCAN single point with density of states (13 atoms, 9×9×9 k-mesh, 17×17×17 k-mesh for the density of states): 3.0 min on 16 vCPUs (AMD EPYC)."]}}